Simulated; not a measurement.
{"formula": "YCuAl3", "space_group": "I4mm", "property": "electric field gradients and quadrupole couplings", "method": {"name": "r²SCAN", "program": "our DFT code", "known_error": "In our tests on 74 crystals, 83 quadrupole couplings of various elements lay typically 10% from the measured ones, and within 25% four times in five, though small ones can be far off."}, "notes": ["The gradients are for atoms at rest. Vzz is the tensor's principal value of largest size. A coupling is the size of eQVzz/h, for the isotope's tabulated quadrupole moment Q (Stone, IAEA, INDC(NDS)-0833, 2021). A site's number counts its element's sites in the structure's order."], "caution": "Some of these results are doubtful; see the notes after them.", "structure": {"cell": {"a": 4.116, "c": 10.662}, "sites": [["Y", "2a", 0, 0, 0], ["Cu", "2a", 0, 0, 0.3743], ["Al", "2a", 0, 0, 0.5934], ["Al", "4b", 0, 0.5, 0.2528]], "relaxed_in": "r²SCAN", "starting_structure": "a calculated one from the Alexandria database"}, "values": {"sites": {"Y": {"Vzz_1e21_V_per_m2": 4.19, "asymmetry": 0.0}, "Cu": {"Vzz_1e21_V_per_m2": 0.62, "asymmetry": 0.0, "Vzz_axis": "along c (towards a neighbouring Al)", "isotope": "63Cu", "quadrupole_coupling_size_MHz": 3.29, "highest_NQR_line_MHz": 1.65}, "Al1": {"Vzz_1e21_V_per_m2": -0.7, "asymmetry": 0.0, "isotope": "27Al", "quadrupole_coupling_size_MHz": 2.48, "highest_NQR_line_MHz": 0.744}, "Al2": {"Vzz_1e21_V_per_m2": 1.41, "asymmetry": 0.43, "isotope": "27Al", "quadrupole_coupling_size_MHz": 5.01, "highest_NQR_line_MHz": 1.45}}}, "ground_state": {"method": "r²SCAN", "program": "our DFT code", "energy_above_hull_meV_per_atom": 0, "magnetic_order": "none"}, "repeats": [{"of": "a calculation of field gradients", "report": ["Electric field gradients at Cu, by VASP in r²SCAN, for the crystal at rest. Vzz is the tensor's principal value of largest size, in 10²¹ V/m², and η its asymmetry. C_Q is the size of eQVzz/h, for ⁶³Cu, which has spin 3/2 and Q = −220 mb. Every atom is held where it was in our DFT code's calculation of the field gradients.", "Cu: Vzz = +0.46 along c (towards a neighbouring Al) and η = 0, so ⁶³Cu has C_Q = 2.44 MHz and its NQR line at 1.22 MHz. A coarser mesh of k-points changes it by 18%.", "Vzz at other sites: Y +3.91, Al1 −0.80, Al2 +1.40.", "In our tests in r²SCAN, gradients of under 10²¹ V/m² differed between the two codes by 0.09 × 10²¹ or more at one site in ten.", "The number of sites follows from the structure, which the repeat holds, so it isn't checked."]}], "notes_on_the_results": {"notes": ["At Cu, a coarser mesh of k-points changes the gradient by 13%.", "By Löwdin's projections, Cu's d orbitals hold 9.70 electrons, and dxy + dx²−y² − (dxz + dyz)/2 − dz² is +0.01, with z along the axis of Vzz. These counts move charge from anions to cations, so they compare only between sites with like neighbours, and to about 0.03 electron. A positive imbalance makes Vzz more positive, but uneven p orbitals, which aren't counted, often outweigh it.", "At Y, Al1 and Al2, a coarser mesh of k-points may change the gradient by up to a quarter, or by 0.04 × 10²¹ V/m² where it is small."]}, "run_times": {"this_property": ["Our DFT code, r²SCAN single point with electric field gradients, 2 runs (5 atoms): 17 s (2,048 k-points) and 26 s (4,608 k-points) on 4 vCPUs (AMD EPYC).", "Our DFT code, r²SCAN single point (5 atoms, 972 k-points): 13 s on 4 vCPUs (AMD EPYC).", "Together these used 3.7 vCPU-minutes."]}}